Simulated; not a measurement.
{"formula": "Ni3Pt", "space_group": "Pm-3m", "property": "dilute substitutional solute", "of": {"solute": "Sr"}, "method": {"name": "r²SCAN supercell, relaxed in a fixed cell and corrected for its strain", "program": "dft", "known_error": "In pure non-magnetic metals, plain r²SCAN missed 22 measured heats of solution by 0.13 eV on average and up to 0.5, 32 changes of volume by 0.6 Å³ and up to 3.8, with transition metals' the worst, and 18 bindings with a vacancy by 0.07 eV and up to 0.2, and all three heats at saturation were 0.3 to 0.7 eV too high; no compound was checked; no magnet was checked in this functional."}, "notes": ["One atom of Sr took the place of one of Ni or Pt in a ferromagnetic supercell of 64 atoms that repeats every 10.2 Å, and the atoms were relaxed in the fixed cell. Each of two unlike sites was calculated.", "No site between the atoms was calculated. Each relaxation kept its starting symmetry, so a lower form with less would have been missed. Zero-point motion and the entropy of vibrations are left out.", "The values leave out spin–orbit coupling.", "The remaining notes are on the crystal's structure and ground state.", "r²SCAN can give a metal moments that are too large, or that the real one lacks, and can choose the wrong order."], "caution": "Some of these results are doubtful; see the notes after them.", "structure": {"cell": {"a": 3.623}, "sites": [["Ni", "3c", 0, 0.5, 0.5], ["Pt", "1a", 0, 0, 0]], "relaxed_in": "r²SCAN", "starting_structure": "a calculated one from the Materials Project"}, "values": {"replaces": "Ni", "heat_of_solution_from_its_element_eV": 2.54, "chemical_potential_of_the_replaced_atom_for_that_heat_from_its_element_eV": -0.05, "heat_of_solution_at_saturation_eV": 4.71, "change_of_volume_Å3_per_solute_atom": 17.4}, "ground_state": {"method": "r²SCAN", "program": "dft", "energy_above_hull_meV_per_atom": 0, "magnetic_order": "ferromagnetic"}, "notes_on_the_results": {"notes": ["Its heat of solution on Ni is 2.54 eV, counted from fcc Sr (space group Fm-3m, ferromagnetic in r²SCAN, unlike the real metal; the moments lower it by about 8 meV per atom). That is for the growth of the host that favours the solute most, with a chemical potential, counted from the element at 0 K, of −0.05 eV for Ni, in equilibrium with solid NiPt from the Materials Project. It would be 3.08 eV on Pt, in the growth that favours each. So those differences aren't site preferences. In a growth in which the host is poorest in Ni, the Sr prefers the site of Ni to that of Pt by 0.68 eV. In a growth in which the host is poorest in Pt, the Sr prefers the site of Ni to that of Pt by 0.49 eV. At saturation the heat on Ni is 4.71 eV, with chemical potentials, counted from the elements at 0 K, of −2.12 eV for Sr and 0.00 eV for Ni, in equilibrium with elemental Ni and solid SrPt₂ from the Materials Project. The higher that is, the less dissolves.", "Relaxing moves the nearest atoms: 8 Ni by 0.15 Å outwards on average; 4 Pt by 0.14 Å outwards on average. By the cell's stress and the host's bulk modulus, each atom of Sr would swell the crystal by 17.4 Å³, or 147% of a mean atom's volume. For the fixed cell's strain, 0.18 eV has been taken off its energy there. For so large a misfit, larger cells changed the heats by up to 0.2 eV in our tests. The Sr has next to no moment. It changes the crystal's net moment by −2.18 μB."]}, "run_times": {"this_property": ["Choice of a supercell: 4 s on 16 vCPUs (AMD EPYC).", "r²SCAN single point, 3 runs (4 atoms, 3,456 k-points, spin-polarised): 12 to 16 s each on 4 vCPUs (AMD EPYC), summing to 44 s.", "r²SCAN single point, 2 runs (64 atoms, 6×6×6 k-mesh, spin-polarised): 3.5 to 5.8 min each on 16 vCPUs (AMD EPYC).", "r²SCAN relaxation in a fixed cell, 4 runs (64 atoms, 3×3×3 k-mesh, spin-polarised): from 82 s (6 steps) to 2.3 min (5 steps) on 16 vCPUs (AMD EPYC), summing to 6.8 min.", "Together these used 4.3 vCPU-hours.", "Its runs, timed or not, include those on the perfect crystal, but not any shared ones behind its elements' energies and its competing phases."]}}